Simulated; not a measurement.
{"formula": "CsUPuO6", "space_group": "Imma", "property": "orbital make-up of the electronic states", "method": {"name": "r²SCAN+U (U = 1 eV on uranium and 1 eV on Pu), with Löwdin's projections of the states", "program": "dft", "known_error": "We haven't tested it with a U on an f shell, and without a U another choice of orbitals often changes a share by 10 to 60% of itself, and typically moves a centre by 0.1 eV, or by 0.3 for an early metal's d and 0.7 for a metal's p."}, "notes": ["The DFT code projects the states on free atoms' orbitals, made orthogonal by Löwdin's method, and our own script averages over energy, so counts and shares are approximate.", "A shell's centre is the mean energy of the middle 80% of its filled states, over all its element's atoms, and its marks are the means around their 10% and 90% points. Its count includes its share of the bonds, so a formally empty shell has one too.", "What a shell has below the lowest energy that is counted, as in the 2s bands of N, O and F, is left out, so its count can be short.", "Energies are from the valence-band top, and states are counted down to −12 eV, or −17 for Cs 5p. A shell may have gaps between its marks, so its centre is a mean and needn't be a level. Weight in a distant band can pull a mark far out, and the centre too.", "The U lowers the filled states of the shell that it acts on and raises the empty ones, so these figures depend on its size.", "In reality the 5f states of U and Pu are much changed by spin–orbit coupling and by correlation, which are left out, so their figures are only a rough guide.", "The shares of the highest filled and the lowest empty state are means over any states that are degenerate with them. Those within 0.3 eV can differ, since a flatter band nearby can outweigh that state.", "The rest of the states lies in shells that aren't named, such as most elements' outer s, or in no orbital, as between the atoms. Most metals' empty p shells aren't projected on, so their neighbours' counts and shares take in part of that weight.", "The empty d shell of Cs isn't projected on, so the other atoms' shares take in part of that weight.", "The d shells of U and Pu are wide enough to take in part of the neighbours' states, so their weight in the filled states can be too high.", "These states are calculated without spin–orbit coupling, which would split Cs 5p.", "The remaining notes are on the crystal's structure and ground state.", "In our tests on UO₂, CeO₂ and CeF₃, the gap in r²SCAN+U was about 1 to 3 eV too narrow (against the measured gaps in Chen and Kaltsoyannis, J. Phys. Chem. C 126, 11426, 2022; Lukens et al., Chemical Science, 2023; and Itoh et al., Journal of Luminescence, 2009).", "With spin–orbit coupling a gap in r²SCAN+U is usually too narrow, so it needn't be nearer the real one than the gap without.", "r²SCAN+U can choose the wrong magnetic order, or give one to a crystal that really has none."], "caution": "The crystal's structure or ground state is in some doubt; see the notes after the results.", "values": {"filled_shells": {"Cs 5p": {"electrons_per_atom": 5.9, "centre_eV": -7.22, "lower_mark_eV": -7.3, "upper_mark_eV": -7.1}, "U 6d": {"electrons_per_atom": 1.7, "centre_eV": -3.57, "lower_mark_eV": -4.4, "upper_mark_eV": -2.2}, "U 5f": {"electrons_per_atom": 2.4, "centre_eV": -2.28, "lower_mark_eV": -3.3, "upper_mark_eV": -0.9}, "Pu 6d": {"electrons_per_atom": 1.5, "centre_eV": -3.38, "lower_mark_eV": -4.5, "upper_mark_eV": -2.0}, "Pu 5f": {"electrons_per_atom": 4.6, "centre_eV": -1.82, "lower_mark_eV": -3.2, "upper_mark_eV": -0.4}, "O 2p": {"electrons_per_atom": 4.6, "centre_eV": -2.43, "lower_mark_eV": -4.0, "upper_mark_eV": -0.8}}, "shares_within_0.3_eV_of_the_valence_band_top_percent": {"O 2p": 55, "Pu 5f": 38, "U 5f": 2, "the rest": 4}, "shares_within_0.3_eV_of_the_conduction_band_bottom_percent": {"Pu 5f": 85, "O 2p": 6, "U 5f": 6, "the rest": 3}, "shares_of_the_highest_filled_state_percent": {"O 2p": 55, "Pu 5f": 41, "the rest": 4}, "shares_of_the_lowest_empty_state_percent": {"Pu 5f": 64, "U 5f": 19, "O 2p": 11, "the rest": 5}, "other_spins_edge_below_the_valence_band_top_eV": 0.62, "other_spins_edge_above_the_conduction_band_bottom_eV": 0.56, "top_and_bottom_have_opposite_spins": false}, "structure": {"cell": {"a": 7.8, "b": 7.983, "c": 11.167}, "sites": [["Cs", "4e", 0, 0.25, 0.6206], ["U", "4a", 0, 0, 0], ["Pu", "4c", 0.25, 0.25, 0.25], ["O", "4e", 0, 0.25, 0.3182], ["O", "4e", 0, 0.25, 0.9368], ["O", "16j", 0.1879, 0.0572, 0.1227]], "relaxed_in": "r²SCAN+U (U = 1 eV on uranium and 1 eV on Pu)", "starting_structure": "a calculated one from the Alexandria database"}, "ground_state": {"method": "r²SCAN+U", "program": "dft", "energy_above_hull_meV_per_atom": 52, "magnetic_order": "ferromagnetic", "kind_of_order_is_decided_in_this_method": false}, "notes_on_the_results": {"notes": ["The highest energy at which Cs 5p holds most of the states is −7.08 eV, and the next band begins 2.30 eV above that.", "The remaining notes are on the crystal's structure and ground state.", "The ground state's moments on plutonium are the spins alone, without the orbital moments that spin–orbit coupling brings. The real moments on plutonium, and their order, may be quite different, or they may vanish.", "The magnetic order is undecided, since the lowest states are too close to rank with confidence.", "The gap depends on the order: in r²SCAN+U and on the same k-points, another state, with opposed spins and no net moment, has a gap that is 0.07 eV wider.", "An order of the f orbitals shifts atoms by up to 0.08 Å, which is averaged out in the structure that is given.", "The electrons with a U may settle in several states, and this is the lowest that a search found in this cell."]}, "run_times": {"this_property": ["r²SCAN+U single point with density of states (18 atoms, 5×5×5 k-mesh, 10×10×10 k-mesh for the density of states, spin-polarised): 3.3 min on 16 vCPUs (AMD EPYC)."]}}